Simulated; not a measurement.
{"formula": "PbSe", "space_group": "Fm-3m", "property": "a dopant's or impurity's charge states, levels and formation energy", "of": {"defect": "Br on Se's site"}, "series": ["Guests on Se's site in PbSe (Fm-3m)", "Br on Se's site in different crystals"], "results": {"r²SCAN+rVV10": {"method": {"name": "r²SCAN+rVV10 supercell at one k-point, searched from several starting structures in PBEsol, corrected for its size, and set against HSE06's band edges, with the energies of the states that are stable or nearly so from a larger supercell of 128 atoms at four k-points", "program": "VASP 6.6.1 for the supercells and the alignment of the band edges, and our DFT code for the host's permittivities, gap in HSE06 and competing phases, with our own scripts for the search, the relaxations and the size correction", "known_error": "As it's run here, 16 levels of single donors were 0.12 eV from measured ones on average, or 39% of their mean depth. It gave no value for 4 more, which may be the harder ones. For impurities of all sorts it missed our pass mark in Ge, since it lacked over a fifth of the levels and it often mistook the change from one guest to another: 29 levels were 24% of the gap off on average, and mostly too high. The tests of the method as it's run here weren't blind: the calculation, and our rules for which values count, were refined after results on those cases had been seen, though nothing was fitted to them. With earlier builds and no larger supercell, a blind test missed our pass mark on 20 donors, whose depths were 0.15 eV from measured ones on average (75% of the mean depth). Formation energies were checked only for 8 interstitial 3d metals in Si, and were 0.43 eV (16%) from measured ones on average, and mostly too low.", "formation_energies": "They are VASP's, all shifted by under 0.01 eV, which is our DFT code's difference from it on single points at a charge of +1, each with its own elements. That is because VASP's PAW files here are lighter."}, "values": {"host_band_gap_in_HSE06_eV": 0.72, "stable_charges": [1, 0], "further_charges_may_be_stable": true, "transition_levels": [{"charges": "+1/0", "rests_on": "a hydrogen-like model with r²SCAN's band mass", "above_valence_band_eV": 0.72, "below_conduction_band_eV": 0.0, "kind": "shallow donor"}], "formation_energy_with_fermi_level_at_valence_band_top_eV": {"+1": -0.46, "0": 0.26}, "formation_energy_with_fermi_level_in_mid_gap_eV": -0.1, "growth_for_these_energies": {"favours_the_defect": "most", "chemical_potentials_from_elements_at_0_K_eV": {"Br": -1.58, "Se": -1.33}, "in_equilibrium_with": ["elemental Pb", "solid PbBr₂ from the Materials Project"]}}, "bader_charges": {"method": "Bader's partition of r²SCAN+rVV10's density in our DFT code, on VASP's structures and spins, in units of e. They are usually much smaller than formal charges.", "by_the_cell's_charge": {"+1": {"guest": -0.66, "atom_that_it_replaces": -0.96, "nearest_neighbours": [{"element": "Pb", "count": 6, "mean_charge": 0.98, "in_the_perfect_crystal": 0.96}]}}}, "second_code": {"method": "Our DFT code repeated the stable states in r²SCAN+rVV10 as single points on VASP's structures and spins, with its own PAW files and its own energies of the elements. It then searched each for a lower electronic state, with the spin free and the atoms held. The structures, the band edges, any change in a larger supercell and any hydrogen-like estimate are taken from the first calculation, so those aren't checked.", "formation_energy_from_the_elements_in_mid_gap": {"VASP_eV": -0.35, "dft_eV": -0.35, "difference_as_percent": -0.6}, "search_by_charge": {"+1": "It found no state more than 0.05 eV lower."}}}, "HSE06": {"method": {"name": "HSE06 supercell at one k-point, with the atoms relaxed from where r²SCAN+rVV10 left them after a search in PBEsol, and corrected for its size, with r²SCAN+rVV10's changes of energy in a larger supercell of 128 atoms at four k-points", "program": "Our DFT code, after the semilocal runs in VASP 6.6.1, with our own scripts for the search, the relaxations and the size correction", "known_error": "As it's run here, 19 levels of single donors were 0.10 eV from measured ones on average, or 32% of their mean depth. It gave no value for 1 more, which may be the harder ones. For impurities of all sorts it missed our pass mark in Ge, since it lacked over a fifth of the levels and it often mistook the change from one guest to another: 30 levels were 24% of the gap off on average, and mostly too high. The tests of the method as it's run here weren't blind: the calculation, and our rules for which values count, were refined after results on those cases had been seen, though nothing was fitted to them. With an earlier build of VASP, no larger supercell and the atoms held, a blind test missed our pass mark on 20 donors, whose depths were 0.13 eV from measured ones on average (59% of the mean depth)."}, "values": {"host_band_gap_eV": 0.72, "stable_charges": [1, 0], "further_charges_may_be_stable": true, "transition_levels": [{"charges": "+1/0", "rests_on": "a hydrogen-like model with r²SCAN's band mass", "above_valence_band_eV": 0.72, "below_conduction_band_eV": 0.0, "kind": "shallow donor"}]}}, "DD-RSH-CAM": {"method": {"name": "DD-RSH-CAM supercell at one k-point, with the atoms relaxed from where r²SCAN+rVV10 left them after a search in PBEsol, and corrected for its size, with r²SCAN+rVV10's changes of energy in a larger supercell of 128 atoms at four k-points", "program": "Our DFT code, after the semilocal runs in VASP 6.6.1, with our own scripts for the search, the relaxations and the size correction", "known_error": "As it's run here, 20 levels of single donors were 0.15 eV from measured ones on average, or 50% of their mean depth, and mostly too deep. For impurities of all sorts it missed our pass mark in Ge, since it lacked over a fifth of the levels and it often mistook the change from one guest to another: 30 levels were 23% of the gap off on average, and mostly too high. The tests of the method as it's run here weren't blind: the calculation, and our rules for which values count, were refined after results on those cases had been seen, though nothing was fitted to them. With an earlier build of VASP, no larger supercell and the atoms held, a blind test missed our pass mark on 17 donors, whose depths were 0.19 eV from measured ones on average (79% of the mean depth)."}, "values": {"host_band_gap_eV": 0.54, "stable_charges": [1, 0], "further_charges_may_be_stable": true, "transition_levels": [{"charges": "+1/0", "rests_on": "a hydrogen-like model with r²SCAN's band mass", "above_valence_band_eV": 0.54, "below_conduction_band_eV": 0.0, "kind": "shallow donor"}]}}}, "agreement": "The functionals r²SCAN+rVV10, HSE06 and DD-RSH-CAM agree that this defect can turn positive (a donor level), and that it is stable at a charge of +1 and 0. A level counts here however deep it is, and needn't dope the crystal. Further charges may be stable in each. The one level that can be compared is (+1/0): r²SCAN+rVV10, HSE06 and DD-RSH-CAM make it shallow by the same hydrogen-like model, and differ by under 1% of the gap. These results aren't independent: the hybrids start from r²SCAN+rVV10's structures and spins, or from each other's, and try no other charge, and r²SCAN+rVV10 takes HSE06's band edges.", "formation_energy_from_the_elements_in_mid_gap": {"about": "The guest comes from its element at 0 K, and any atom that it replaces returns to its own, so no compound limits their chemical potentials. The Fermi level is in the middle of HSE06's gap, and each method has its own lowest charge there. The elements have r²SCAN's structures and magnetic orders in each method, but for weak moments and moves worth under 0.05 eV, and any change that r²SCAN found in a larger supercell is added in each. Unless it's noted otherwise, the r²SCAN and rev-vdW-DF2 values are VASP's, shifted by our DFT code's difference from it on single points in r²SCAN. The HSE06 value comes from the same code and supercells as its levels, with no dispersion forces. The rev-vdW-DF2 value comes from single points in VASP on r²SCAN's structures and spins, at each charge within 0.5 eV of the lowest in r²SCAN. HSE06's and rev-vdW-DF2's formation energies haven't been checked against measurements.", "r²SCAN+rVV10": {"program": "VASP, shifted towards our DFT code", "charge": 1, "energy_eV": -0.35}, "HSE06": {"program": "our DFT code", "charge": 1, "energy_eV": -0.38, "by_charge_with_fermi_level_at_valence_band_top_eV": {"+1": -0.74}}, "rev-vdW-DF2": {"program": "VASP, shifted towards our DFT code", "charge": 1, "energy_eV": -0.29}, "agreement": {"on_the_sign": "they agree", "spread_eV": 0.09, "spread_as_percent_of_the_mean_size": 26}}, "explaining_quantities": {"about": "These are for the first supercell, and the charges that came out stable, except those whose energy is only an estimate. Each functional relaxes from the last one's structure, and stops once it's predicted to gain under 8 meV more (16 in r²SCAN, after its first step), so distances may be a few hundredths of an Å off its own minimum, or still the last one's. One k-point can split bonds that should be equal, by as much as 6% for a soft centre in a narrow gap, and so a splitting of that size doesn't show a real distortion. A guest's move off its site may be false too. Orbitals are Kohn–Sham ones at the supercell's one k-point, which misses the band edges, and count from that functional's own valence-band top with no correction for the cell's charge, so they aren't transition levels. The nearest atoms needn't all be bonded.", "host_band_edges_on_r²SCAN+rVV10's_structure_with_the_mean_potentials_aligned": {"r²SCAN+rVV10": {"valence_band_top_eV": 0.0, "conduction_band_bottom_eV": 0.57}, "HSE06": {"valence_band_top_eV": -0.12, "conduction_band_bottom_eV": 0.6}}, "host_static_permittivity_in_r²SCAN_principal_values": [215.4, 215.4, 215.4], "r²SCAN+rVV10": {"moments_and_shares": "within VASP's atomic spheres", "nearest_atoms_of_the_replaced_atom_Å": {"Pb": [3.07, 3.07, 3.07, 3.07, 3.07, 3.07]}, "by_charge": {"+1": {"no_atom_moved_in_this_functional": true, "nearest_atoms_Å": {"Pb": [3.22, 3.22, 3.23, 3.23, 3.23, 3.23]}, "guest_off_its_site_Å": 0.01, "largest_move_of_a_host_atom_Å": 0.16, "the_cell's_moment_μB": 0, "highest_filled_orbital": {"eV": -0.37, "percent_on_the_guest": 0}, "lowest_empty_orbital": {"eV": 0.87, "percent_on_the_guest": 1}}}}, "HSE06": {"moments_and_shares": "Hirshfeld's and Voronoi's, in our DFT code", "nearest_atoms_of_the_replaced_atom_Å": {"Pb": [3.07, 3.07, 3.07, 3.07, 3.07, 3.07]}, "by_charge": {"+1": {"no_atom_moved_in_this_functional": true, "nearest_atoms_Å": {"Pb": [3.22, 3.22, 3.23, 3.23, 3.23, 3.23]}, "guest_off_its_site_Å": 0.01, "largest_move_of_a_host_atom_Å": 0.16, "the_cell's_moment_μB": 0, "highest_filled_orbital": {"eV": -0.42, "percent_on_the_guest": 1}, "lowest_empty_orbital": {"eV": 1.05, "percent_on_the_guest": 2}}}}, "DD-RSH-CAM": {"moments_and_shares": "Hirshfeld's and Voronoi's, in our DFT code", "nearest_atoms_of_the_replaced_atom_Å": {"Pb": [3.07, 3.07, 3.07, 3.07, 3.07, 3.07]}, "by_charge": {"+1": {"no_atom_moved_in_this_functional": true, "nearest_atoms_Å": {"Pb": [3.22, 3.22, 3.23, 3.23, 3.23, 3.23]}, "guest_off_its_site_Å": 0.01, "largest_move_of_a_host_atom_Å": 0.16, "the_cell's_moment_μB": 0, "highest_filled_orbital": {"eV": -0.45, "percent_on_the_guest": 1}, "lowest_empty_orbital": {"eV": 0.87, "percent_on_the_guest": 2}}}}}, "structure": {"host": {"relaxed_in": "r²SCAN+rVV10", "relaxed_by": "our DFT code", "cell": {"a": 6.141}, "sites": [["Pb", "4a", 0, 0, 0], ["Se", "4b", 0.5, 0.5, 0.5]], "starting_structure": "a measured one from the Crystallography Open Database"}, "defect_in_r²SCAN+rVV10": {"supercell_vectors_Å": [[9.211, 0.0, -9.211], [0.0, 9.211, -9.211], [9.211, 9.211, 0.0]], "the_16_nearest_atoms_from_the_guest_by_charge_Å": {"+1": [["Pb", 0.0, 0.0, 3.22], ["Pb", 3.22, 0.0, 0.01], ["Pb", -0.01, 0.0, -3.23], ["Pb", -0.01, -3.23, -0.01], ["Pb", -0.01, 3.23, 0.0], ["Pb", -3.23, 0.0, -0.01], ["Se", 3.05, 0.0, -3.05], ["Se", -3.05, 0.01, 3.06], ["Se", 3.06, -3.05, 0.01], ["Se", 0.01, -3.05, 3.06], ["Se", -0.01, -3.06, -3.07], ["Se", -3.07, -3.06, -0.01], ["Se", -3.06, 3.06, -0.01], ["Se", -0.01, 3.06, -3.06], ["Se", 3.06, 3.06, 0.01], ["Se", 0.01, 3.07, 3.06]]}}}, "notes": {"on all the methods": ["Charges from +1 to −1 were calculated, in a supercell of 54 atoms whose images lie 13.0 Å apart. There, at one mean-value k-point, away from Γ, VASP relaxed 13 defect structures with PBEsol, and then, with r²SCAN+rVV10, the best at each charge that the defect held. A relaxation stops, often at its first step in the second functional, once it is predicted to gain under 4 meV more in the first or 8 meV in the second (16 after its first step), and that gain is counted. One that runs out of steps may have up to 50 meV left. The size correction (after Kumagai and Oba) uses a static permittivity of over 200. Of the structures in PBEsol, 4 began from random distortions, at a charge of +1. Where PBEsol left other forms near the best there, the lowest few were relaxed in r²SCAN+rVV10 too. That stage found no clearly lower state that is counted.", "At a charge of +1, it has 6 Pb at 3.23 Å, where Se had 6 Pb at 3.07 Å.", "At a charge of −1 the extra electrons spread widely from each of the search's usual starting structures that settled in PBEsol, whose conduction band lies too low. So three distorted starting structures were relaxed again at a k-point where that band lies 0.86 eV higher. None gave a settled structure with those electrons localised in the gap. A DX centre isn't ruled out.", "Only the nearest neighbours are listed, so longer bonds may be left out.", "Every value leaves out spin–orbit coupling, which in r²SCAN+rVV10 narrows the host's gap by 0.54 eV (95%).", "The host was relaxed with its symmetry kept. On a coarser k-mesh that both codes took, VASP's gap with the supercell's PAW files differs from our DFT code's in HSE06 by +0.020 eV (+2.7%), and in DD-RSH-CAM by +0.061 eV (+11.4%). The conduction-band bottom is set by our DFT code's gap, so depths below it from VASP's cells would change by as much against VASP's own.", "DD-RSH-CAM's share of exact exchange comes from the electronic permittivity in r²SCAN, and wasn't made self-consistent. Fitted to the screening in the random-phase approximation on r²SCAN's bands, its inverse range is 1.19 Å⁻¹.", "Spin–orbit coupling closes the host's gap in r²SCAN, or nearly does, and may invert its bands, so that gap's change may understate how far the edges move.", "The search can still miss a lower structure. In 91 settled defects of a random sample, twelve further random starting structures at each charge that they held lowered the least energy at some Fermi level by over 0.1 eV in 11, in r²SCAN's first supercell. The median of those falls was 0.4 eV (17% of the gap), and the largest 1.9 eV. Counting unstable charges too, 27 of 424 states fell by over 0.1 eV. This record's values include no such further random structures.", "To scale any error here, 0.1 eV is 14% of this crystal's gap in HSE06. The tests and other runs of ours that the methods' notes cite mostly used earlier builds of the programs."], "on r²SCAN+rVV10": ["Aligned by the mean electrostatic potential, HSE06's valence-band top lies 0.12 eV below r²SCAN+rVV10's, and its conduction-band bottom 0.03 eV above r²SCAN+rVV10's, whose gap is 0.57 eV with the supercell's settings. Unless it is said below, a deep level stays put while those edges move, so its depth changes by that edge's shift.", "With r²SCAN+rVV10, VASP also relaxed the states that are stable or nearly so in a larger supercell, of 128 atoms whose images lie 17.4 Å apart, and corrected them likewise. That changed their energies by +0.02 eV at +1. In that cell they and the perfect crystal were last relaxed with four k-points in place of one, which by itself changed their energies by up to 0.01 eV. The results include those changes, while the structures are the first cell's. Any other charge takes the change of the nearest one that was repeated. Counting from the valence-band top, the first cell alone gave (+1/0) shallow, under 0.01 eV from the conduction-band bottom by a hydrogen-like model.", "The level (+1/0) is shallow: no deeper state of its electron was found by a search that began in PBEsol, and a hydrogen-like model with a calculated band mass of 0.17 free-electron masses binds it by under 0.01 eV.", "Br₂ is taken as no richer than at 1000 K and 1 bar, and all else is at 0 K. With the Fermi level less than 0.46 eV above the valence-band top its energy is below zero, so it would form until it had pushed the Fermi level back.", "The chemical potentials rest on energies at 0 K in r²SCAN+rVV10, by our DFT code, of the elements, the host and any competing phases, each relaxed within its symmetry and searched for lower magnetic states in small cells. Those phases were picked from lists of known and predicted crystals by earlier calculations and learned potentials' estimates, so one may have been missed. Unmeasured cells that seem to be only the host with a little of the guest weren't counted."], "on HSE06": ["Our DFT code then relaxed the perfect cell and two of the defect's structures in HSE06, on the same lattice but without dispersion forces. The perfect cell's atoms hardly moved. The valence-band top is the perfect cell's highest level, moved by HSE06's step from its k-point to the true top, and the gap of 0.7 eV is HSE06's by our DFT code.", "At each structure's end our DFT code searched for a lower electronic state, with the net spin free. The atoms were held in that search, so it can miss a state that is lower only once they have moved. For the states that count it found none more than 0.03 eV lower.", "With r²SCAN+rVV10, VASP also relaxed the states that are stable or nearly so in a larger supercell, of 128 atoms whose images lie 17.4 Å apart, and corrected them likewise. That changed their energies by +0.02 eV at +1. In that cell they and the perfect crystal were last relaxed with four k-points in place of one, which by itself changed their energies by up to 0.01 eV. HSE06 wasn't run in that cell, and its energies at those charges are given the same changes. Any other charge takes the change of the nearest one that was repeated.", "As the Fermi level rises through the gap, the defect's charge goes from +1 to 0. (+1/0) is shallow: no deeper state of its electron was found, and a hydrogen-like model with a calculated band mass of 0.17 free-electron masses binds it by under 0.01 eV. No negative state was found to be stable in the gap.", "Counting from the valence-band top, the study from r²SCAN+rVV10's energies, in the same gap, has (+1/0) shallow, under 0.01 eV from the conduction-band bottom by a hydrogen-like model.", "In HSE06 some of the charge is in a band at a charge of 0, so that state is left out.", "The defect's own relaxation in HSE06 gained 0.00 eV at +1.", "These further numbers aren't settled. A state at a charge of 0 isn't counted, since some of the charge is in a band. If it is counted, then by HSE06's own states, at +1 and 0, (+1/0) lies 0.22 eV inside the conduction band. The energy of so spread an electron depends on the cell. At its one k-point, the perfect crystal's lowest empty level lies 0.36 eV above the conduction-band bottom, and the electron gains up to 0.08 eV by exchange with itself.", "A shallow level's depth isn't the hybrid's own, since the model takes the mass and permittivity that the study in r²SCAN used."], "on DD-RSH-CAM": ["Our DFT code then relaxed the perfect cell and two of the defect's structures in DD-RSH-CAM, on the same lattice but without dispersion forces. The perfect cell's atoms hardly moved. The valence-band top is the perfect cell's highest level, moved by DD-RSH-CAM's step from its k-point to the true top, and the gap of 0.5 eV is DD-RSH-CAM's by our DFT code. DD-RSH-CAM's share of exact exchange falls from 100% at short range to 6% at long range, which is the inverse of the crystal's electronic permittivity, and is half way between at 0.4 Å.", "At each structure's end our DFT code searched for a lower electronic state, with the net spin free. The atoms were held in that search, so it can miss a state that is lower only once they have moved. For the states that count it found none more than 0.03 eV lower.", "With r²SCAN+rVV10, VASP also relaxed the states that are stable or nearly so in a larger supercell, of 128 atoms whose images lie 17.4 Å apart, and corrected them likewise. That changed their energies by +0.02 eV at +1. In that cell they and the perfect crystal were last relaxed with four k-points in place of one, which by itself changed their energies by up to 0.01 eV. DD-RSH-CAM wasn't run in that cell, and its energies at those charges are given the same changes. Any other charge takes the change of the nearest one that was repeated.", "As the Fermi level rises through the gap, the defect's charge goes from +1 to 0. (+1/0) is shallow: no deeper state of its electron was found, and a hydrogen-like model with a calculated band mass of 0.17 free-electron masses binds it by under 0.01 eV. No negative state was found to be stable in the gap.", "Counting from the valence-band top, the study from r²SCAN+rVV10's energies, in HSE06's gap of 0.7 eV, has (+1/0) shallow, under 0.01 eV from the conduction-band bottom by a hydrogen-like model.", "In DD-RSH-CAM some of the charge is in a band at a charge of 0, so that state is left out.", "The defect's own relaxation in DD-RSH-CAM gained 0.00 eV at +1.", "These further numbers aren't settled. A state at a charge of 0 isn't counted, since some of the charge is in a band. If it is counted, then by DD-RSH-CAM's own states, at +1 and 0, (+1/0) lies 0.22 eV inside the conduction band. The energy of so spread an electron depends on the cell. At its one k-point, the perfect crystal's lowest empty level lies 0.36 eV above the conduction-band bottom, and the electron gains up to 0.10 eV by exchange with itself.", "A shallow level's depth isn't the hybrid's own, since the model takes the mass and permittivity that the study in r²SCAN used."]}, "run_times": ["HSE06 single point, with a search for lower states, in our DFT code (54 atoms): 208 s on 8 vCPUs (AMD EPYC).", "HSE06 relaxation, with a search for lower states, in our DFT code, 3 runs (54 atoms): 107 to 452 s each on 8 vCPUs (AMD EPYC).", "HSE06 band edges of the host in our DFT code (2 atoms): 6 s on 16 vCPUs (AMD EPYC).", "DD-RSH-CAM single point, with a search for lower states, in our DFT code (54 atoms): 393 s on 8 vCPUs (AMD EPYC).", "DD-RSH-CAM relaxation, with a search for lower states, in our DFT code, 3 runs (54 atoms): 129 to 594 s each on 8 vCPUs (AMD EPYC).", "DD-RSH-CAM band edges of the host in our DFT code (2 atoms): 6 s on 16 vCPUs (AMD EPYC).", "HSE06 single point of a reference in our DFT code, 2 runs (3 to 4 atoms): 9 to 17 s each on 8 vCPUs (AMD EPYC).", "r²SCAN+rVV10 single point, with a search for lower states, in our DFT code, 2 runs (54 atoms): 60 to 141 s each on 8 vCPUs (AMD EPYC, Intel Xeon).", "r²SCAN+rVV10 single point of a reference in our DFT code, 2 runs (3 to 4 atoms): 3 s each on 8 vCPUs (AMD EPYC)."]}